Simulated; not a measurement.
{"formula": "RbK2GdV2O8", "space_group": "P-3m1", "property": "phonon spectrum", "method": {"name": "harmonic phonons by finite displacements in r²SCAN", "program": "Our DFT code for the forces and phonopy 4.13 for the interpolation, with our own scripts for the force constants and sums", "known_error": "In our tests of r²SCAN, 11 of 136 crystals with a measured structure had an imaginary mode, and in 7 crystals whose lowest mode was at 20i to 73i cm⁻¹, VASP's lay within 9 cm⁻¹ of it."}, "notes": ["The force constants are from frozen waves at 4 distinct wavevectors, on a superlattice that is at least 11 Å across.", "The LO–TO splitting is from Born charges and ε∞ found by perturbation theory in our DFT code with PBEsol+U, on the crystal as relaxed in PBEsol+U, with a U of 2.4 eV on V, so the longitudinal modes and the highest frequency are less sure than the rest.", "The optical frequencies at Γ are without the shift of the longitudinal modes.", "The zone's boundary is listed only where a wave doubles the cell.", "The dispersion's lines are in the reciprocal axes of the conventional cell, and run from Γ up to the wave that doubles the primitive cell. A point with * is interpolated, which is least sure for the lowest branches, and can make a real mode imaginary. At ζ = 0 the longitudinal modes have their shift for that direction.", "A negative frequency is an imaginary one.", "The remaining notes are on the crystal's structure and ground state.", "In a wide-gap oxide of Ti, V, Nb, Ta, Mo or W, the gap in r²SCAN is typically 0 to 15% below the measured edge of absorption, by our tests.", "r²SCAN can choose the wrong magnetic order, or give one to a crystal that really has none."], "caution": "Some of these results are doubtful; see the notes after them.", "values": {"has_imaginary_modes": true, "most_imaginary_frequency_cm-1": -36, "most_imaginary_at": "A", "highest_frequency_cm-1": 996, "optical_frequencies_at_gamma_cm-1": [39, 39, 49, 49, 50, 99, 103, 103, 104, 116, 116, 119, 119, 120, 136, 159, 159, 168, 168, 204, 210, 305, 305, 330, 330, 362, 373, 373, 374, 384, 384, 752, 752, 761, 761, 833, 899, 941, 957], "highest_longitudinal_frequency_at_gamma_cm-1": 992, "frequencies_at_zone_boundary_cm-1": {"A": [-36, -36, 37, 37, 50, 67, 67, 72, 99, 101, 111, 111, 116, 116, 127, 127, 130, 135, 135, 144, 179, 179, 213, 238, 303, 303, 331, 331, 367, 370, 376, 376, 381, 381, 753, 753, 760, 760, 880, 898, 958, 996], "L": [11, 48, 61, 63, 71, 82, 90, 94, 108, 110, 110, 116, 130, 132, 133, 146, 152, 161, 162, 168, 171, 174, 181, 197, 292, 311, 317, 329, 351, 354, 364, 375, 384, 407, 755, 763, 777, 841, 853, 912, 948, 952], "M": [25, 36, 47, 55, 70, 90, 93, 99, 102, 107, 111, 112, 121, 129, 130, 134, 144, 152, 172, 174, 175, 177, 182, 209, 292, 311, 316, 317, 357, 368, 373, 376, 376, 410, 755, 763, 770, 851, 856, 926, 939, 942]}, "dispersion_cm-1": {"(ζ, 0, 0)": {"ζ = 0": [0, 0, 0, 39, 42, 49, 49, 50, 99, 103, 104, 104, 116, 116, 119, 120, 130, 136, 159, 159, 168, 204, 210, 225, 305, 311, 330, 330, 362, 373, 374, 375, 384, 384, 752, 761, 761, 833, 889, 899, 941, 957], "ζ = 1/4*": [28, 35, 46, 47, 52, 78, 82, 82, 100, 101, 114, 115, 117, 121, 121, 129, 131, 134, 151, 164, 176, 185, 200, 225, 299, 312, 322, 325, 359, 370, 373, 378, 380, 396, 754, 762, 766, 839, 870, 918, 939, 950], "ζ = 1/2": [25, 36, 47, 55, 70, 90, 93, 99, 102, 107, 111, 112, 121, 129, 130, 134, 144, 152, 172, 174, 175, 177, 182, 209, 292, 311, 316, 317, 357, 368, 373, 376, 376, 410, 755, 763, 770, 851, 856, 926, 939, 942]}, "(ζ, ζ, 0)": {"ζ = 0": [0, 0, 0, 39, 42, 49, 49, 50, 99, 103, 104, 104, 116, 116, 119, 120, 130, 136, 159, 159, 168, 204, 210, 225, 305, 311, 330, 330, 362, 373, 374, 375, 384, 384, 752, 761, 761, 833, 889, 899, 941, 957], "ζ = 1/3*": [8, 40, 40, 80, 80, 97, 105, 105, 105, 107, 108, 108, 116, 130, 130, 145, 154, 154, 161, 161, 167, 175, 198, 198, 295, 311, 311, 321, 357, 358, 358, 385, 385, 410, 763, 763, 768, 854, 854, 924, 939, 939], "ζ = 1/2": [25, 36, 47, 55, 70, 90, 93, 99, 102, 107, 111, 112, 121, 129, 130, 134, 144, 152, 172, 174, 175, 177, 182, 209, 292, 311, 316, 317, 357, 368, 373, 376, 376, 410, 755, 763, 770, 851, 856, 926, 939, 942]}, "(0, 0, ζ)": {"ζ = 0": [0, 0, 0, 39, 39, 49, 49, 50, 99, 103, 103, 108, 116, 116, 119, 119, 120, 142, 159, 159, 168, 168, 204, 259, 305, 305, 330, 330, 370, 373, 373, 374, 384, 384, 752, 752, 761, 761, 878, 899, 957, 992], "ζ = 1/4*": [-20, -20, 25, 25, 46, 50, 64, 64, 99, 106, 106, 108, 116, 116, 121, 121, 126, 141, 148, 148, 175, 175, 207, 250, 304, 304, 331, 331, 368, 372, 374, 374, 383, 383, 752, 752, 760, 760, 879, 899, 958, 994], "ζ = 1/2": [-36, -36, 37, 37, 50, 67, 67, 72, 99, 101, 111, 111, 116, 116, 127, 127, 130, 135, 135, 144, 179, 179, 213, 238, 303, 303, 331, 331, 367, 370, 376, 376, 381, 381, 753, 753, 760, 760, 880, 898, 958, 996]}}, "density_of_states": {"bin_width_cm-1": 50, "percent_of_modes": [6, 12, 23, 12, 2, 2, 8, 12, 1, 0, 0, 0, 0, 0, 0, 7, 2, 3, 5, 2], "percent_imaginary": 0.4}, "mean_frequency_cm-1": null, "zero_point_energy_meV_per_atom": null, "vibrational_entropy_J_per_K_mol_atoms": null, "isochoric_heat_capacity_J_per_K_mol_atoms": null}, "structure": {"cell": {"a": 5.979, "c": 7.655}, "sites": [["Rb", "1a", 0, 0, 0], ["K", "2d", "1/3", "2/3", 0.3111], ["Gd", "1b", 0, 0, 0.5], ["V", "2d", "1/3", "2/3", 0.7579], ["O", "2d", "1/3", "2/3", 0.9732], ["O", "6i", 0.1767, 0.8233, 0.6778]], "relaxed_in": "r²SCAN", "starting_structure": "a measured one from the Crystallography Open Database"}, "ground_state": {"method": "r²SCAN", "program": "our DFT code", "energy_above_hull_meV_per_atom": 2, "magnetic_order": "ferromagnetic", "kind_of_order_is_decided_in_this_method": false}, "notes_on_the_results": {"notes": ["There are imaginary modes at 1 of the 4 wavevectors that were calculated. The lowest calculated mode is 36i cm⁻¹ at A. It has 54% of its kinetic energy on O and 38% on Rb. So the crystal would distort at 0 K, unless zero-point motion prevents it. Heat can make such a structure stable, which harmonic phonons can't show.", "The sums over the modes don't count as values, since they need every mode to be real. With every imaginary mode, which is 0.4% of all, taken as a real one of the same size, the sums over the zone give a mean frequency of 312 cm⁻¹, a zero-point energy of 58.0 meV per atom, and at 298 K an entropy of 28.3 and a heat capacity of 19.9 J/(K·mol of atoms). The lowest gap in the spectrum runs from 259 to 292 cm⁻¹.", "The forces are those of its calculated ferromagnetic order at 0 K.", "The remaining notes are on the crystal's structure and ground state.", "The magnetic order is undecided, since the lowest states are too close to rank with confidence.", "The gap depends on the order: in r²SCAN and on the same k-points, another state, with opposed spins and no net moment, has a gap that is 0.05 eV wider."]}, "run_times": {"this_property": ["Our DFT code, r²SCAN single point (14 atoms, 4×4×4 k-mesh, spin-polarised): 20 s on 4 vCPUs (AMD EPYC).", "Our DFT code, r²SCAN single point, 48 runs (spin-polarised): from 13 s (14 atoms, 4×4×4 k-mesh) to 63 s (28 atoms, 32 k-points) on 16 vCPUs (AMD EPYC), summing to 23 min.", "Our DFT code, PBEsol+U single point, 2 runs (14 atoms, spin-polarised): 9 s (36 k-points) and 21 s (240 k-points) on 4 vCPUs (AMD EPYC).", "Our DFT code, PBEsol+U relaxation (14 atoms, 36 k-points, spin-polarised, 7 steps): 23 s on 4 vCPUs (AMD EPYC).", "Our DFT code, PBEsol+U single point with band energies (14 atoms, 240 k-points, bands at 38 k-points, spin-polarised): 13 s on 16 vCPUs (AMD EPYC).", "Our DFT code, PBEsol+U single point with band energies (14 atoms, 240 k-points, bands at 13 k-points, spin-polarised): 23 s on 4 vCPUs (AMD EPYC).", "Our DFT code, PBEsol+U DFPT permittivity and Born charges with their ground state (14 atoms, 36 k-points, further k-points of its own for the field's response, spin-polarised): 24 s on 16 vCPUs (Intel Xeon).", "phonopy, phonon spectrum and thermal properties from given force constants (14 atoms): 6 s on 4 vCPUs (AMD EPYC).", "phonopy, phonon density of states from given force constants (14 atoms): 3 s on 4 vCPUs (AMD EPYC).", "phonopy, phonon dispersion from given force constants (14 atoms): 3 s on 4 vCPUs (AMD EPYC).", "Together these used 6.5 vCPU-hours."]}}